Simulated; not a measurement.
{"material": "amorphous Ta₀.₈Sc₀.₂O₂.₃ on GaN", "family": "amorphous insulators on GaN and silicon carbide", "design": {"channel": "GaN", "host": "Ta", "guest": "Sc", "share": 0.2, "nitrogen": 0}, "what": "one periodic stack of amorphous Ta₀.₈Sc₀.₂O₂.₃ and GaN(0001), with two interfaces", "formula": "Ga120Sc6Ta24H18N120O78", "method": "Quenched from the melt with the learned potential PET-MAD, and partly relaxed in r²SCAN with the channel's inner planes held. The barriers use this stack's line-up, HSE06 edges for the channel, and dielectric-dependent PBE0 edges for the vibrating glass. The channel is two mirrored halves, whose backs are capped with hydrogen and face each other across a gap.", "check_against_measurements": {"summary": "Barriers for holes were compared with 18 photoemission values from three groups, mostly of simple oxides on GaN. A change of insulator within one group's values was 0.63 eV off, against 1.03 eV for predicting no change, but among the metal oxides alone it was hardly better than predicting no change. Barriers for electrons failed the same check (1.6 eV off, no better than no change), and oxynitrides, the interface's own dipole and the other properties are unchecked.", "properties": {"barrier for holes": {"bar": "missed, with an error in a change of 0.63 eV, where 0.5 was allowed and predicting no change gives 1.03", "least_change_taken_as_resolved": "0.65 eV"}}, "failed": {"barrier for electrons": "an error in a change of 1.63 eV, against a bar of 0.50 and 1.60 for predicting no change"}}, "known_limit": "Against 12 measured cases on GaN and SiC, ten of this method's conduction edges were within about 0.8 eV, as often high as low. MgO's was about 3 eV too low, and that of an oxide of Al and Ti 1.5 eV too high. So a change in the barrier for electrons between insulators was no better than predicting none.", "caveats": ["By our own rule, a cell is partly crystallised if its cations' strongest Bragg peak is over half a perfect crystal's. Glassy ones have 0.15 to 0.4 of it, and some lie between.", "The hybrid's gaps of these glasses can miss those of real films by about 2 eV either way. Silica's is 9.9 eV against a measured 8.9 (Afanas'ev and Stesmans, 2000), and MgO's barriers on GaN are 2.3 eV for holes and 0.1 for electrons, against a measured 1.2 and 2.8 (Supardan and colleagues, 2019)."], "against_photoemission": "This very pair wasn't compared. In the check's Ta₂O₅ on GaN, the insulator's conduction edge over the channel's valence edge is 0.78 eV above one group's measured value, and the barrier for holes is 0.44 eV above one group's measured value. This design may miss by another amount.", "quench_ps": 13.8, "partly_crystallised": false, "strongest_bragg_peak_of_the_cations": 0.359, "barriers_ev": {"electrons": 1.433, "holes": 1.133}, "r2scan_gap_at_one_k_point_ev": 2.348, "largest_force_left_ev_angstrom": 0.115, "structure_from_learned_potential": {"lattice_angstrom": [[9.567, 5.524, 0.0], [-9.567, 5.524, 0.0], [0.0, 0.0, 45.69]], "sites_fractional": [["Ga", 0.0003, 0.5008, 0.6113], ["Ga", 0.1605, 0.8327, 0.6107], ["Ga", 0.9997, 0.9995, 0.613], ["Ga", 0.1655, 0.3303, 0.6159], ["Ga", 0.3264, 0.675, 0.6174], ["Ga", 0.3335, 0.1681, 0.6116], ["Ga", 0.5012, 0.5042, 0.6171], ["Ga", 0.6663, 0.8325, 0.6135], ["Ga", 0.4957, 0.0026, 0.6132], ["Ga", 0.6682, 0.3358, 0.6134], ["Ga", 0.8318, 0.6693, 0.6125], ["Ga", 0.8322, 0.1663, 0.6131], ["N", 0.1654, 0.6682, 0.5983], ["N", 0.3299, 0.0005, 0.5982], ["N", 0.1644, 0.1661, 0.5992], ["N", 0.332, 0.5052, 0.604], ["N", 0.4982, 0.8342, 0.6016], ["N", 0.5012, 0.3384, 0.6006], ["N", 0.6625, 0.6655, 0.5997], ["N", 0.8329, 0.9998, 0.5995], ["N", 0.6655, 0.1677, 0.6004], ["N", 0.8335, 0.5022, 0.5992], ["N", 0.9948, 0.8344, 0.5984], ["N", 0.0002, 0.3308, 0.6], ["Ga", 0.1674, 0.6668, 0.5565], ["Ga", 0.333, 0.0002, 0.5563], ["Ga", 0.1659, 0.1666, 0.557], ["Ga", 0.3334, 0.5011, 0.5591], ["Ga", 0.4992, 0.8327, 0.558], ["Ga", 0.5005, 0.3349, 0.5575], ["Ga", 0.6656, 0.666, 0.5573], ["Ga", 0.8335, 0.9997, 0.5571], ["Ga", 0.6665, 0.1668, 0.5573], ["Ga", 0.8335, 0.5004, 0.5568], ["Ga", 0.9991, 0.8336, 0.5563], ["Ga", 0.0006, 0.3324, 0.5573], ["N", 0.0, 0.5, 0.5432], ["N", 0.1667, 0.8333, 0.5432], ["N", 0.0, 0.0, 0.5432], ["N", 0.1667, 0.3333, 0.5432], ["N", 0.3333, 0.6667, 0.5432], ["N", 0.3333, 0.1667, 0.5432], ["N", 0.5, 0.5, 0.5432], ["N", 0.6667, 0.8333, 0.5432], ["N", 0.5, 0.0, 0.5432], ["N", 0.6667, 0.3333, 0.5432], ["N", 0.8333, 0.6667, 0.5432], ["N", 0.8333, 0.1667, 0.5432], ["Ga", 0.0, 0.5, 0.5004], ["Ga", 0.1667, 0.8333, 0.5004], ["Ga", 0.0, 0.0, 0.5004], ["Ga", 0.1667, 0.3333, 0.5004], ["Ga", 0.3333, 0.6667, 0.5004], ["Ga", 0.3333, 0.1667, 0.5004], ["Ga", 0.5, 0.5, 0.5004], ["Ga", 0.6667, 0.8333, 0.5004], ["Ga", 0.5, 0.0, 0.5004], ["Ga", 0.6667, 0.3333, 0.5004], ["Ga", 0.8333, 0.6667, 0.5004], ["Ga", 0.8333, 0.1667, 0.5004], ["N", 0.1667, 0.6667, 0.4864], ["N", 0.3333, 1.0, 0.4864], ["N", 0.1667, 0.1667, 0.4864], ["N", 0.3333, 0.5, 0.4864], ["N", 0.5, 0.8333, 0.4864], ["N", 0.5, 0.3333, 0.4864], ["N", 0.6667, 0.6667, 0.4864], ["N", 0.8333, 1.0, 0.4864], ["N", 0.6667, 0.1667, 0.4864], ["N", 0.8333, 0.5, 0.4864], ["N", 0.0, 0.8333, 0.4864], ["N", 1.0, 0.3333, 0.4864], ["Ga", 0.1667, 0.6667, 0.4436], ["Ga", 0.3333, 1.0, 0.4436], ["Ga", 0.1667, 0.1667, 0.4436], ["Ga", 0.3333, 0.5, 0.4436], ["Ga", 0.5, 0.8333, 0.4436], ["Ga", 0.5, 0.3333, 0.4436], ["Ga", 0.6667, 0.6667, 0.4436], ["Ga", 0.8333, 1.0, 0.4436], ["Ga", 0.6667, 0.1667, 0.4436], ["Ga", 0.8333, 0.5, 0.4436], ["Ga", 0.0, 0.8333, 0.4436], ["Ga", 1.0, 0.3333, 0.4436], ["N", 0.0, 0.5, 0.4296], ["N", 0.1667, 0.8333, 0.4296], ["N", 0.0, 0.0, 0.4296], ["N", 0.1667, 0.3333, 0.4296], ["N", 0.3333, 0.6667, 0.4296], ["N", 0.3333, 0.1667, 0.4296], ["N", 0.5, 0.5, 0.4296], ["N", 0.6667, 0.8333, 0.4296], ["N", 0.5, 0.0, 0.4296], ["N", 0.6667, 0.3333, 0.4296], ["N", 0.8333, 0.6667, 0.4296], ["N", 0.8333, 0.1667, 0.4296], ["Ga", 0.0, 0.5, 0.3867], ["Ga", 0.1667, 0.8333, 0.3867], ["Ga", 0.0, 0.0, 0.3867], ["Ga", 0.1667, 0.3333, 0.3867], ["Ga", 0.3333, 0.6667, 0.3867], ["Ga", 0.3333, 0.1667, 0.3867], ["Ga", 0.5, 0.5, 0.3867], ["Ga", 0.6667, 0.8333, 0.3867], ["Ga", 0.5, 0.0, 0.3867], ["Ga", 0.6667, 0.3333, 0.3867], ["Ga", 0.8333, 0.6667, 0.3867], ["Ga", 0.8333, 0.1667, 0.3867], ["N", 0.1667, 0.6667, 0.3727], ["N", 0.3333, 1.0, 0.3727], ["N", 0.1667, 0.1667, 0.3727], ["N", 0.3333, 0.5, 0.3727], ["N", 0.5, 0.8333, 0.3727], ["N", 0.5, 0.3333, 0.3727], ["N", 0.6667, 0.6667, 0.3727], ["N", 0.8333, 1.0, 0.3727], ["N", 0.6667, 0.1667, 0.3727], ["N", 0.8333, 0.5, 0.3727], ["N", 0.0, 0.8333, 0.3727], ["N", 1.0, 0.3333, 0.3727], ["H", 0.3333, 1.0, 0.3504], ["H", 0.1667, 0.1667, 0.3504], ["H", 0.3333, 0.5, 0.3504], ["H", 0.5, 0.8333, 0.3504], ["H", 0.6667, 0.6667, 0.3504], ["H", 0.6667, 0.1667, 0.3504], ["H", 0.8333, 0.5, 0.3504], ["H", 0.0, 0.8333, 0.3504], ["H", 1.0, 0.3333, 0.3504], ["Ga", 0.0045, 0.5106, 0.0005], ["Ga", 0.167, 0.8377, 0.0007], ["Ga", 0.996, 0.9998, 0.0002], ["Ga", 0.17, 0.3349, 0.0017], ["Ga", 0.3368, 0.6699, 0.0012], ["Ga", 0.3326, 0.169, 0.999], ["Ga", 0.5011, 0.501, 0.9999], ["Ga", 0.667, 0.8347, 0.0003], ["Ga", 0.4965, 0.9982, 0.0014], ["Ga", 0.6627, 0.3344, 0.9985], ["Ga", 0.8333, 0.6717, 0.0034], ["Ga", 0.8308, 0.1668, 0.9967], ["N", 0.1719, 0.6732, 0.0146], ["N", 0.3327, 0.0038, 0.0146], ["N", 0.1646, 0.1659, 0.014], ["N", 0.3355, 0.5019, 0.0148], ["N", 0.5019, 0.8347, 0.0149], ["N", 0.498, 0.3341, 0.0141], ["N", 0.6628, 0.6669, 0.0152], ["N", 0.8323, 0.0047, 0.014], ["N", 0.6655, 0.1687, 0.0124], ["N", 0.8321, 0.5, 0.0136], ["N", 0.0003, 0.8368, 0.0156], ["N", 1.0, 0.337, 0.0125], ["Ga", 0.1676, 0.6677, 0.0571], ["Ga", 0.3332, 0.0007, 0.0568], ["Ga", 0.1666, 0.1661, 0.0567], ["Ga", 0.3342, 0.5003, 0.0571], ["Ga", 0.5006, 0.8334, 0.0571], ["Ga", 0.4996, 0.3333, 0.0565], ["Ga", 0.6653, 0.6666, 0.0573], ["Ga", 0.8334, 0.0012, 0.0564], ["Ga", 0.6673, 0.1674, 0.0559], ["Ga", 0.8328, 0.4992, 0.0567], ["Ga", 0.0006, 0.8344, 0.0575], ["Ga", 0.9994, 0.3332, 0.0559], ["N", 0.0, 0.5, 0.0709], ["N", 0.1667, 0.8333, 0.0709], ["N", 0.0, 0.0, 0.0709], ["N", 0.1667, 0.3333, 0.0709], ["N", 0.3333, 0.6667, 0.0709], ["N", 0.3333, 0.1667, 0.0709], ["N", 0.5, 0.5, 0.0709], ["N", 0.6667, 0.8333, 0.0709], ["N", 0.5, 0.0, 0.0709], ["N", 0.6667, 0.3333, 0.0709], ["N", 0.8333, 0.6667, 0.0709], ["N", 0.8333, 0.1667, 0.0709], ["Ga", 0.0, 0.5, 0.1137], ["Ga", 0.1667, 0.8333, 0.1137], ["Ga", 0.0, 0.0, 0.1137], ["Ga", 0.1667, 0.3333, 0.1137], ["Ga", 0.3333, 0.6667, 0.1137], ["Ga", 0.3333, 0.1667, 0.1137], ["Ga", 0.5, 0.5, 0.1137], ["Ga", 0.6667, 0.8333, 0.1137], ["Ga", 0.5, 0.0, 0.1137], ["Ga", 0.6667, 0.3333, 0.1137], ["Ga", 0.8333, 0.6667, 0.1137], ["Ga", 0.8333, 0.1667, 0.1137], ["N", 0.1667, 0.6667, 0.1277], ["N", 0.3333, 1.0, 0.1277], ["N", 0.1667, 0.1667, 0.1277], ["N", 0.3333, 0.5, 0.1277], ["N", 0.5, 0.8333, 0.1277], ["N", 0.5, 0.3333, 0.1277], ["N", 0.6667, 0.6667, 0.1277], ["N", 0.8333, 1.0, 0.1277], ["N", 0.6667, 0.1667, 0.1277], ["N", 0.8333, 0.5, 0.1277], ["N", 0.0, 0.8333, 0.1277], ["N", 1.0, 0.3333, 0.1277], ["Ga", 0.1667, 0.6667, 0.1705], ["Ga", 0.3333, 1.0, 0.1705], ["Ga", 0.1667, 0.1667, 0.1705], ["Ga", 0.3333, 0.5, 0.1705], ["Ga", 0.5, 0.8333, 0.1705], ["Ga", 0.5, 0.3333, 0.1705], ["Ga", 0.6667, 0.6667, 0.1705], ["Ga", 0.8333, 1.0, 0.1705], ["Ga", 0.6667, 0.1667, 0.1705], ["Ga", 0.8333, 0.5, 0.1705], ["Ga", 0.0, 0.8333, 0.1705], ["Ga", 1.0, 0.3333, 0.1705], ["N", 0.0, 0.5, 0.1845], ["N", 0.1667, 0.8333, 0.1845], ["N", 0.0, 0.0, 0.1845], ["N", 0.1667, 0.3333, 0.1845], ["N", 0.3333, 0.6667, 0.1845], ["N", 0.3333, 0.1667, 0.1845], ["N", 0.5, 0.5, 0.1845], ["N", 0.6667, 0.8333, 0.1845], ["N", 0.5, 0.0, 0.1845], ["N", 0.6667, 0.3333, 0.1845], ["N", 0.8333, 0.6667, 0.1845], ["N", 0.8333, 0.1667, 0.1845], ["Ga", 0.0, 0.5, 0.2274], ["Ga", 0.1667, 0.8333, 0.2274], ["Ga", 0.0, 0.0, 0.2274], ["Ga", 0.1667, 0.3333, 0.2274], ["Ga", 0.3333, 0.6667, 0.2274], ["Ga", 0.3333, 0.1667, 0.2274], ["Ga", 0.5, 0.5, 0.2274], ["Ga", 0.6667, 0.8333, 0.2274], ["Ga", 0.5, 0.0, 0.2274], ["Ga", 0.6667, 0.3333, 0.2274], ["Ga", 0.8333, 0.6667, 0.2274], ["Ga", 0.8333, 0.1667, 0.2274], ["N", 0.1667, 0.6667, 0.2414], ["N", 0.3333, 1.0, 0.2414], ["N", 0.1667, 0.1667, 0.2414], ["N", 0.3333, 0.5, 0.2414], ["N", 0.5, 0.8333, 0.2414], ["N", 0.5, 0.3333, 0.2414], ["N", 0.6667, 0.6667, 0.2414], ["N", 0.8333, 1.0, 0.2414], ["N", 0.6667, 0.1667, 0.2414], ["N", 0.8333, 0.5, 0.2414], ["N", 0.0, 0.8333, 0.2414], ["N", 1.0, 0.3333, 0.2414], ["H", 0.3333, 1.0, 0.2637], ["H", 0.1667, 0.1667, 0.2637], ["H", 0.3333, 0.5, 0.2637], ["H", 0.5, 0.8333, 0.2637], ["H", 0.6667, 0.6667, 0.2637], ["H", 0.6667, 0.1667, 0.2637], ["H", 0.8333, 0.5, 0.2637], ["H", 0.0, 0.8333, 0.2637], ["H", 1.0, 0.3333, 0.2637], ["O", 0.985, 0.9888, 0.9598], ["O", 0.1733, 0.075, 0.836], ["Ta", 0.3038, 0.8834, 0.676], ["O", 0.3483, 0.2979, 0.8968], ["Ta", 0.1648, 0.3493, 0.7906], ["O", 0.509, 0.9949, 0.7611], ["O", 0.5925, 0.4147, 0.9039], ["O", 0.6198, 0.4327, 0.8469], ["O", 0.2637, 0.5936, 0.8615], ["O", 0.1017, 0.3617, 0.7537], ["O", 0.3612, 0.6555, 0.9609], ["Ta", 0.9496, 0.2375, 0.729], ["O", 0.9282, 0.0789, 0.7562], ["O", 0.8444, 0.1912, 0.9568], ["Ta", 0.1908, 0.1998, 0.8689], ["O", 0.7696, 0.1944, 0.7385], ["O", 0.5031, 0.7887, 0.7867], ["O", 0.7289, 0.7794, 0.767], ["O", 0.4506, 0.0006, 0.652], ["Ta", 0.4892, 0.9354, 0.8034], ["O", 0.1901, 0.3552, 0.961], ["O", 0.9548, 0.4296, 0.8448], ["Ta", 0.9081, 0.9052, 0.7544], ["O", 0.2161, 0.2207, 0.787], ["O", 0.5548, 0.3409, 0.7628], ["O", 0.2665, 0.5217, 0.6943], ["Ta", 0.1218, 0.55, 0.6847], ["O", 0.8109, 0.9819, 0.9089], ["O", 0.1368, 0.716, 0.7], ["Ta", 0.3436, 0.5115, 0.9388], ["O", 0.7129, 0.9776, 0.7078], ["Sc", 0.0148, 0.3612, 0.9436], ["Ta", 0.5886, 0.37, 0.8071], ["Ta", 0.1838, 0.1486, 0.6771], ["O", 0.529, 0.1605, 0.7112], ["O", 0.7117, 0.6843, 0.9139], ["Ta", 0.2382, 0.0519, 0.7985], ["O", 0.2086, 0.987, 0.6928], ["Ta", 0.8225, 0.8592, 0.9337], ["O", 0.5152, 0.8588, 0.9], ["Ta", 0.0539, 0.6915, 0.9295], ["O", 0.7628, 0.1599, 0.8615], ["Ta", 0.4989, 0.4634, 0.8719], ["O", 0.1432, 0.8382, 0.9613], ["O", 0.9942, 0.8188, 0.9184], ["Sc", 0.9902, 0.7772, 0.6846], ["O", 0.9852, 0.2607, 0.8087], ["O", 0.6926, 0.3597, 0.6536], ["O", 0.5551, 0.6489, 0.8534], ["O", 0.2985, 0.2698, 0.7098], ["Ta", 0.5838, 0.0336, 0.7251], ["Sc", 0.4701, 0.2286, 0.9261], ["O", 0.7473, 0.3526, 0.8061], ["O", 0.294, 0.7127, 0.6563], ["Ta", 0.0724, 0.4655, 0.8778], ["O", 0.096, 0.2946, 0.8636], ["O", 0.3096, 0.9275, 0.8038], ["O", 0.4972, 0.4973, 0.9579], ["O", 0.1347, 0.826, 0.6501], ["O", 0.6896, 0.8447, 0.9607], ["O", 0.0379, 0.5431, 0.9603], ["Ta", 0.8271, 0.9972, 0.6751], ["O", 0.8536, 0.5828, 0.7007], ["O", 0.5818, 0.1266, 0.9156], ["O", 0.1831, 0.4701, 0.9145], ["O", 0.0221, 0.4937, 0.6504], ["O", 0.0001, 0.1453, 0.7], ["Ta", 0.5254, 0.6371, 0.7745], ["O", 0.3235, 0.0273, 0.9123], ["O", 0.3233, 0.1642, 0.959], ["O", 0.5348, 0.5208, 0.6581], ["O", 0.9157, 0.8688, 0.7146], ["Sc", 0.1535, 0.0117, 0.9353], ["O", 0.6337, 0.3526, 0.9589], ["O", 0.1001, 0.0845, 0.8999], ["O", 0.8615, 0.5328, 0.9244], ["Sc", 0.7617, 0.1332, 0.906], ["O", 0.4258, 0.8838, 0.7064], ["Ta", 0.4209, 0.9321, 0.9236], ["O", 0.6998, 0.8449, 0.6535], ["O", 0.6654, 0.0866, 0.8081], ["O", 0.4624, 0.9558, 0.9626], ["O", 0.3132, 0.0991, 0.7565], ["O", 0.3536, 0.3648, 0.8456], ["Ta", 0.4417, 0.2414, 0.7325], ["O", 0.8143, 0.6809, 0.964], ["O", 0.4711, 0.8564, 0.8414], ["O", 0.9993, 0.9954, 0.6565], ["Ta", 0.8257, 0.2541, 0.8273], ["O", 0.9834, 0.3937, 0.7064], ["O", 0.0525, 0.923, 0.7796], ["Ta", 0.7042, 0.5309, 0.9364], ["O", 0.4425, 0.5753, 0.9017], ["O", 0.2506, 0.7614, 0.9207], ["Sc", 0.419, 0.4849, 0.6968], ["O", 0.8273, 0.6728, 0.6529], ["O", 0.0545, 0.6146, 0.8902], ["Ta", 0.4485, 0.7201, 0.8696], ["O", 0.3304, 0.5202, 0.7918], ["O", 0.5632, 0.4196, 0.7067], ["O", 0.1699, 0.2886, 0.6551], ["O", 0.5897, 0.5392, 0.7966], ["O", 0.4808, 0.5828, 0.7366], ["O", 0.432, 0.1954, 0.8112], ["Ta", 0.7011, 0.5014, 0.6762], ["O", 0.8252, 0.1346, 0.6535], ["O", 0.927, 0.3271, 0.904], ["O", 0.3218, 0.1707, 0.6516]]}, "structure_after_r2scan": {"lattice_angstrom": [[9.567, 5.524, 0.0], [-9.567, 5.524, 0.0], [0.0, 0.0, 45.69]], "sites_fractional": [["Ga", 0.0039, 0.5001, 0.6131], ["Ga", 0.165, 0.8338, 0.6133], ["Ga", 0.0036, 0.0001, 0.6131], ["Ga", 0.1695, 0.3313, 0.6158], ["Ga", 0.3315, 0.6758, 0.6174], ["Ga", 0.3367, 0.1682, 0.6113], ["Ga", 0.5064, 0.5031, 0.6173], ["Ga", 0.6713, 0.8329, 0.6137], ["Ga", 0.4994, 0.0019, 0.6133], ["Ga", 0.6711, 0.3329, 0.6125], ["Ga", 0.8346, 0.667, 0.6129], ["Ga", 0.8349, 0.1654, 0.614], ["N", 0.1675, 0.6688, 0.5993], ["N", 0.3326, 0.9995, 0.5987], ["N", 0.1674, 0.167, 0.5991], ["N", 0.3367, 0.5053, 0.6041], ["N", 0.5031, 0.8344, 0.6015], ["N", 0.5049, 0.3377, 0.6002], ["N", 0.6669, 0.6654, 0.5999], ["N", 0.8371, 0.0007, 0.5996], ["N", 0.669, 0.1653, 0.6], ["N", 0.8377, 0.5009, 0.5994], ["N", 0.9991, 0.8338, 0.5994], ["N", 0.0029, 0.3309, 0.6006], ["Ga", 0.1672, 0.6671, 0.5572], ["Ga", 0.3329, 0.9995, 0.5567], ["Ga", 0.1661, 0.1668, 0.5569], ["Ga", 0.3342, 0.5013, 0.5591], ["Ga", 0.4999, 0.8328, 0.5581], ["Ga", 0.501, 0.335, 0.5574], ["Ga", 0.6662, 0.666, 0.5574], ["Ga", 0.834, 0.0001, 0.5571], ["Ga", 0.667, 0.1662, 0.5571], ["Ga", 0.8345, 0.5006, 0.557], ["Ga", 1.0, 0.8335, 0.557], ["Ga", 0.0007, 0.3327, 0.5577], ["N", 0.0, 0.5, 0.5432], ["N", 0.1667, 0.8333, 0.5432], ["N", 0.0, 0.0, 0.5432], ["N", 0.1667, 0.3333, 0.5432], ["N", 0.3333, 0.6667, 0.5432], ["N", 0.3333, 0.1667, 0.5432], ["N", 0.5, 0.5, 0.5432], ["N", 0.6667, 0.8333, 0.5432], ["N", 0.5, 0.0, 0.5432], ["N", 0.6667, 0.3333, 0.5432], ["N", 0.8333, 0.6667, 0.5432], ["N", 0.8333, 0.1667, 0.5432], ["Ga", 0.0, 0.5, 0.5004], ["Ga", 0.1667, 0.8333, 0.5004], ["Ga", 0.0, 0.0, 0.5004], ["Ga", 0.1667, 0.3333, 0.5004], ["Ga", 0.3333, 0.6667, 0.5004], ["Ga", 0.3333, 0.1667, 0.5004], ["Ga", 0.5, 0.5, 0.5004], ["Ga", 0.6667, 0.8333, 0.5004], ["Ga", 0.5, 0.0, 0.5004], ["Ga", 0.6667, 0.3333, 0.5004], ["Ga", 0.8333, 0.6667, 0.5004], ["Ga", 0.8333, 0.1667, 0.5004], ["N", 0.1667, 0.6667, 0.4864], ["N", 0.3333, 1.0, 0.4864], ["N", 0.1667, 0.1667, 0.4864], ["N", 0.3333, 0.5, 0.4864], ["N", 0.5, 0.8333, 0.4864], ["N", 0.5, 0.3333, 0.4864], ["N", 0.6667, 0.6667, 0.4864], ["N", 0.8333, 1.0, 0.4864], ["N", 0.6667, 0.1667, 0.4864], ["N", 0.8333, 0.5, 0.4864], ["N", 0.0, 0.8333, 0.4864], ["N", 1.0, 0.3333, 0.4864], ["Ga", 0.1667, 0.6667, 0.4436], ["Ga", 0.3333, 1.0, 0.4436], ["Ga", 0.1667, 0.1667, 0.4436], ["Ga", 0.3333, 0.5, 0.4436], ["Ga", 0.5, 0.8333, 0.4436], ["Ga", 0.5, 0.3333, 0.4436], ["Ga", 0.6667, 0.6667, 0.4436], ["Ga", 0.8333, 1.0, 0.4436], ["Ga", 0.6667, 0.1667, 0.4436], ["Ga", 0.8333, 0.5, 0.4436], ["Ga", 0.0, 0.8333, 0.4436], ["Ga", 1.0, 0.3333, 0.4436], ["N", 0.0, 0.5, 0.4296], ["N", 0.1667, 0.8333, 0.4296], ["N", 0.0, 0.0, 0.4296], ["N", 0.1667, 0.3333, 0.4296], ["N", 0.3333, 0.6667, 0.4296], ["N", 0.3333, 0.1667, 0.4296], ["N", 0.5, 0.5, 0.4296], ["N", 0.6667, 0.8333, 0.4296], ["N", 0.5, 0.0, 0.4296], ["N", 0.6667, 0.3333, 0.4296], ["N", 0.8333, 0.6667, 0.4296], ["N", 0.8333, 0.1667, 0.4296], ["Ga", 0.0, 0.5, 0.3867], ["Ga", 0.1667, 0.8333, 0.3867], ["Ga", 0.0, 0.0, 0.3867], ["Ga", 0.1667, 0.3333, 0.3867], ["Ga", 0.3333, 0.6667, 0.3867], ["Ga", 0.3333, 0.1667, 0.3867], ["Ga", 0.5, 0.5, 0.3867], ["Ga", 0.6667, 0.8333, 0.3867], ["Ga", 0.5, 0.0, 0.3867], ["Ga", 0.6667, 0.3333, 0.3867], ["Ga", 0.8333, 0.6667, 0.3867], ["Ga", 0.8333, 0.1667, 0.3867], ["N", 0.1667, 0.6667, 0.3727], ["N", 0.3333, 1.0, 0.3727], ["N", 0.1667, 0.1667, 0.3727], ["N", 0.3333, 0.5, 0.3727], ["N", 0.5, 0.8333, 0.3727], ["N", 0.5, 0.3333, 0.3727], ["N", 0.6667, 0.6667, 0.3727], ["N", 0.8333, 1.0, 0.3727], ["N", 0.6667, 0.1667, 0.3727], ["N", 0.8333, 0.5, 0.3727], ["N", 0.0, 0.8333, 0.3727], ["N", 1.0, 0.3333, 0.3727], ["H", 0.3333, 1.0, 0.3504], ["H", 0.1667, 0.1667, 0.3504], ["H", 0.3333, 0.5, 0.3504], ["H", 0.5, 0.8333, 0.3504], ["H", 0.6667, 0.6667, 0.3504], ["H", 0.6667, 0.1667, 0.3504], ["H", 0.8333, 0.5, 0.3504], ["H", 0.0, 0.8333, 0.3504], ["H", 1.0, 0.3333, 0.3504], ["Ga", 0.001, 0.5071, 0.001], ["Ga", 0.1637, 0.8336, 0.0004], ["Ga", 0.9949, 0.997, 0.0], ["Ga", 0.1697, 0.333, 0.002], ["Ga", 0.3368, 0.6686, 0.0008], ["Ga", 0.3316, 0.1663, 0.9978], ["Ga", 0.5, 0.4993, 0.9998], ["Ga", 0.6667, 0.8329, 0.0007], ["Ga", 0.4943, 0.9951, 0.0012], ["Ga", 0.6601, 0.3316, 0.9977], ["Ga", 0.8309, 0.6677, 0.0026], ["Ga", 0.8285, 0.1632, 0.997], ["N", 0.1705, 0.6698, 0.0142], ["N", 0.3302, 0.0009, 0.0141], ["N", 0.1645, 0.1637, 0.0135], ["N", 0.3349, 0.5008, 0.0147], ["N", 0.5012, 0.8328, 0.0149], ["N", 0.4962, 0.3316, 0.0136], ["N", 0.6621, 0.6648, 0.0151], ["N", 0.8322, 0.0027, 0.0141], ["N", 0.6635, 0.1663, 0.0121], ["N", 0.829, 0.4965, 0.0137], ["N", 0.9974, 0.8333, 0.0153], ["N", 0.999, 0.3345, 0.0124], ["Ga", 0.1677, 0.6676, 0.0569], ["Ga", 0.3327, 0.0006, 0.0565], ["Ga", 0.1668, 0.1656, 0.0565], ["Ga", 0.3343, 0.5005, 0.0571], ["Ga", 0.5005, 0.8332, 0.0571], ["Ga", 0.4993, 0.3328, 0.0562], ["Ga", 0.6654, 0.6663, 0.0572], ["Ga", 0.8335, 0.0009, 0.0565], ["Ga", 0.6668, 0.1672, 0.0558], ["Ga", 0.832, 0.4988, 0.0566], ["Ga", 0.9999, 0.8338, 0.0573], ["Ga", 0.9992, 0.3329, 0.056], ["N", 0.0, 0.5, 0.0709], ["N", 0.1667, 0.8333, 0.0709], ["N", 0.0, 0.0, 0.0709], ["N", 0.1667, 0.3333, 0.0709], ["N", 0.3333, 0.6667, 0.0709], ["N", 0.3333, 0.1667, 0.0709], ["N", 0.5, 0.5, 0.0709], ["N", 0.6667, 0.8333, 0.0709], ["N", 0.5, 0.0, 0.0709], ["N", 0.6667, 0.3333, 0.0709], ["N", 0.8333, 0.6667, 0.0709], ["N", 0.8333, 0.1667, 0.0709], ["Ga", 0.0, 0.5, 0.1137], ["Ga", 0.1667, 0.8333, 0.1137], ["Ga", 0.0, 0.0, 0.1137], ["Ga", 0.1667, 0.3333, 0.1137], ["Ga", 0.3333, 0.6667, 0.1137], ["Ga", 0.3333, 0.1667, 0.1137], ["Ga", 0.5, 0.5, 0.1137], ["Ga", 0.6667, 0.8333, 0.1137], ["Ga", 0.5, 0.0, 0.1137], ["Ga", 0.6667, 0.3333, 0.1137], ["Ga", 0.8333, 0.6667, 0.1137], ["Ga", 0.8333, 0.1667, 0.1137], ["N", 0.1667, 0.6667, 0.1277], ["N", 0.3333, 1.0, 0.1277], ["N", 0.1667, 0.1667, 0.1277], ["N", 0.3333, 0.5, 0.1277], ["N", 0.5, 0.8333, 0.1277], ["N", 0.5, 0.3333, 0.1277], ["N", 0.6667, 0.6667, 0.1277], ["N", 0.8333, 1.0, 0.1277], ["N", 0.6667, 0.1667, 0.1277], ["N", 0.8333, 0.5, 0.1277], ["N", 0.0, 0.8333, 0.1277], ["N", 1.0, 0.3333, 0.1277], ["Ga", 0.1667, 0.6667, 0.1705], ["Ga", 0.3333, 1.0, 0.1705], ["Ga", 0.1667, 0.1667, 0.1705], ["Ga", 0.3333, 0.5, 0.1705], ["Ga", 0.5, 0.8333, 0.1705], ["Ga", 0.5, 0.3333, 0.1705], ["Ga", 0.6667, 0.6667, 0.1705], ["Ga", 0.8333, 1.0, 0.1705], ["Ga", 0.6667, 0.1667, 0.1705], ["Ga", 0.8333, 0.5, 0.1705], ["Ga", 0.0, 0.8333, 0.1705], ["Ga", 1.0, 0.3333, 0.1705], ["N", 0.0, 0.5, 0.1845], ["N", 0.1667, 0.8333, 0.1845], ["N", 0.0, 0.0, 0.1845], ["N", 0.1667, 0.3333, 0.1845], ["N", 0.3333, 0.6667, 0.1845], ["N", 0.3333, 0.1667, 0.1845], ["N", 0.5, 0.5, 0.1845], ["N", 0.6667, 0.8333, 0.1845], ["N", 0.5, 0.0, 0.1845], ["N", 0.6667, 0.3333, 0.1845], ["N", 0.8333, 0.6667, 0.1845], ["N", 0.8333, 0.1667, 0.1845], ["Ga", 0.0, 0.5, 0.2274], ["Ga", 0.1667, 0.8333, 0.2274], ["Ga", 0.0, 0.0, 0.2274], ["Ga", 0.1667, 0.3333, 0.2274], ["Ga", 0.3333, 0.6667, 0.2274], ["Ga", 0.3333, 0.1667, 0.2274], ["Ga", 0.5, 0.5, 0.2274], ["Ga", 0.6667, 0.8333, 0.2274], ["Ga", 0.5, 0.0, 0.2274], ["Ga", 0.6667, 0.3333, 0.2274], ["Ga", 0.8333, 0.6667, 0.2274], ["Ga", 0.8333, 0.1667, 0.2274], ["N", 0.1667, 0.6667, 0.2414], ["N", 0.3333, 1.0, 0.2414], ["N", 0.1667, 0.1667, 0.2414], ["N", 0.3333, 0.5, 0.2414], ["N", 0.5, 0.8333, 0.2414], ["N", 0.5, 0.3333, 0.2414], ["N", 0.6667, 0.6667, 0.2414], ["N", 0.8333, 1.0, 0.2414], ["N", 0.6667, 0.1667, 0.2414], ["N", 0.8333, 0.5, 0.2414], ["N", 0.0, 0.8333, 0.2414], ["N", 1.0, 0.3333, 0.2414], ["H", 0.3333, 1.0, 0.2637], ["H", 0.1667, 0.1667, 0.2637], ["H", 0.3333, 0.5, 0.2637], ["H", 0.5, 0.8333, 0.2637], ["H", 0.6667, 0.6667, 0.2637], ["H", 0.6667, 0.1667, 0.2637], ["H", 0.8333, 0.5, 0.2637], ["H", 0.0, 0.8333, 0.2637], ["H", 1.0, 0.3333, 0.2637], ["O", 0.9841, 0.9807, 0.9597], ["O", 0.1698, 0.0447, 0.8337], ["Ta", 0.3241, 0.8928, 0.678], ["O", 0.3377, 0.2431, 0.8873], ["Ta", 0.1992, 0.3232, 0.7996], ["O", 0.5315, 0.9807, 0.7623], ["O", 0.5718, 0.3995, 0.9022], ["O", 0.5835, 0.3797, 0.8426], ["O", 0.2548, 0.5752, 0.8605], ["O", 0.1021, 0.3414, 0.7651], ["O", 0.3631, 0.6562, 0.9604], ["Ta", 0.981, 0.2397, 0.7342], ["O", 0.9501, 0.0643, 0.7557], ["O", 0.8414, 0.1813, 0.9569], ["Ta", 0.163, 0.1592, 0.867], ["O", 0.7957, 0.1875, 0.7389], ["O", 0.5186, 0.764, 0.7884], ["O", 0.7493, 0.7694, 0.767], ["O", 0.4651, 0.0047, 0.6524], ["Ta", 0.5015, 0.9096, 0.8036], ["O", 0.1904, 0.3527, 0.9611], ["O", 0.9605, 0.4081, 0.8432], ["Ta", 0.9265, 0.8897, 0.7537], ["O", 0.2318, 0.1936, 0.7849], ["O", 0.5389, 0.3036, 0.7596], ["O", 0.302, 0.5351, 0.6901], ["Ta", 0.1468, 0.5529, 0.685], ["O", 0.808, 0.972, 0.9088], ["O", 0.1532, 0.716, 0.7003], ["Ta", 0.3386, 0.5069, 0.9385], ["O", 0.7229, 0.9576, 0.7085], ["Sc", 0.0109, 0.3543, 0.9443], ["Ta", 0.5985, 0.3354, 0.8012], ["Ta", 0.1884, 0.1565, 0.6768], ["O", 0.5556, 0.1527, 0.7118], ["O", 0.6983, 0.6768, 0.9142], ["Ta", 0.2466, 0.0192, 0.7975], ["O", 0.2737, 0.0259, 0.6963], ["Ta", 0.8194, 0.85, 0.9337], ["O", 0.4929, 0.8125, 0.902], ["Ta", 0.0351, 0.6724, 0.9293], ["O", 0.7762, 0.1442, 0.8626], ["Ta", 0.4735, 0.4202, 0.8664], ["O", 0.1293, 0.824, 0.9614], ["O", 0.9796, 0.8027, 0.9186], ["Sc", 0.9886, 0.7465, 0.685], ["O", 0.0075, 0.2168, 0.8165], ["O", 0.6994, 0.3416, 0.6524], ["O", 0.5367, 0.6074, 0.8508], ["O", 0.2988, 0.2676, 0.7107], ["Ta", 0.6055, 0.0246, 0.7262], ["Sc", 0.4691, 0.2053, 0.9241], ["O", 0.7545, 0.3167, 0.8046], ["O", 0.3027, 0.7184, 0.6555], ["Ta", 0.0649, 0.4517, 0.8782], ["O", 0.0918, 0.2777, 0.8724], ["O", 0.3163, 0.8938, 0.8034], ["O", 0.4932, 0.493, 0.958], ["O", 0.1494, 0.8435, 0.6532], ["O", 0.69, 0.8383, 0.9613], ["O", 0.0178, 0.5291, 0.9604], ["Ta", 0.8392, 0.998, 0.6755], ["O", 0.8551, 0.5566, 0.7007], ["O", 0.5741, 0.0987, 0.9141], ["O", 0.1778, 0.4759, 0.9163], ["O", 0.0318, 0.4948, 0.6524], ["O", 0.0119, 0.1411, 0.7012], ["Ta", 0.5495, 0.6174, 0.7745], ["O", 0.3192, 0.006, 0.9127], ["O", 0.321, 0.1556, 0.9575], ["O", 0.5478, 0.5122, 0.6578], ["O", 0.9413, 0.858, 0.7137], ["Sc", 0.1504, 0.9939, 0.9354], ["O", 0.6268, 0.3404, 0.9575], ["O", 0.0847, 0.0475, 0.8984], ["O", 0.8428, 0.5196, 0.9209], ["Sc", 0.764, 0.1253, 0.9075], ["O", 0.4425, 0.8794, 0.7069], ["Ta", 0.4112, 0.9049, 0.9241], ["O", 0.7159, 0.8461, 0.6531], ["O", 0.6823, 0.0538, 0.8097], ["O", 0.4555, 0.9473, 0.9628], ["O", 0.3157, 0.0608, 0.7552], ["O", 0.3081, 0.3387, 0.839], ["Ta", 0.4251, 0.1979, 0.7284], ["O", 0.8076, 0.662, 0.9631], ["O", 0.478, 0.8336, 0.8425], ["O", 0.0113, 0.0024, 0.656], ["Ta", 0.8422, 0.2225, 0.8275], ["O", 0.0343, 0.4021, 0.7107], ["O", 0.0626, 0.893, 0.7788], ["Ta", 0.6879, 0.5188, 0.9346], ["O", 0.4201, 0.5298, 0.8995], ["O", 0.2336, 0.7459, 0.9222], ["Sc", 0.438, 0.4802, 0.698], ["O", 0.834, 0.6565, 0.6532], ["O", 0.0457, 0.6018, 0.8897], ["Ta", 0.4401, 0.6888, 0.8692], ["O", 0.3617, 0.4918, 0.7893], ["O", 0.561, 0.3878, 0.7042], ["O", 0.1739, 0.2944, 0.6556], ["O", 0.627, 0.5201, 0.7933], ["O", 0.5119, 0.5795, 0.7358], ["O", 0.442, 0.16, 0.8082], ["Ta", 0.7026, 0.478, 0.6756], ["O", 0.8313, 0.1339, 0.6544], ["O", 0.9191, 0.3233, 0.9056], ["O", 0.3237, 0.1752, 0.6508]]}, "definitions": "The barrier for holes is the channel's valence edge less the insulator's, and that for electrons is the insulator's conduction edge less the channel's. By our own rule, the glass's valence edge passes over one filled level for every 20 anions, which in oxides usually puts it 0.2 to 0.7 eV under the highest, and with nitrogen can put it further. Its conduction edge passes over up to as many empty levels that are spread over fewer than ten atoms.", "run_times": ["r²SCAN and HSE06 on the channel's crystal (4 atoms): 11 s on 16 vCPUs (Intel Xeon).", "melt, quench and vibrations of the glass with PET-MAD, 6 runs (99 atoms): 1,970 to 3,091 s each on 4 vCPUs (AMD EPYC).", "r²SCAN relaxation of the glass in the DFT code, 6 runs (99 atoms): 125 to 1,124 s each on 16 vCPUs (AMD EPYC, Intel Xeon).", "levels of the glass in the DFT code, once with HSE06 and twice with dielectric-dependent PBE0, 6 runs (99 atoms): 198 to 1,037 s each on 16 vCPUs (AMD EPYC, Intel Xeon).", "melt and quench of the insulator on the channel with PET-MAD, 10 runs (276 atoms): 581 to 1,950 s each on 16 vCPUs (AMD EPYC, Intel Xeon).", "r²SCAN relaxation of the stack in the DFT code, 10 runs (366 atoms): 359 to 1,039 s each on 16 vCPUs (AMD EPYC, Intel Xeon)."]}